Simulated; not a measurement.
{"formula": "FeRuAl2", "space_group": "I4/mmm", "property": "Bader charges", "method": {"name": "r²SCAN, with Bader's analysis of the density", "program": "our DFT code", "known_error": "In our tests on over 100 crystals, our DFT code's and VASP's mean charges of an element differed by 0.01 e in the median, and by about 0.3 e at most, in perchlorates, where our DFT code's match a calculation with all the electrons."}, "notes": ["A Bader charge is not an oxidation state: in a salt it's usually smaller, and in an alloy it also counts how the atoms share the space.", "Our own script averages the atoms' charges, and gives any maximum of the density on a bond between two like atoms of a non-metal or metalloid to those atoms.", "Electrons between the atoms, as in an electride, count as an atom's unless the density has a maximum there.", "The remaining notes are on the crystal's structure and ground state.", "r²SCAN puts the magnetic metals Cr, Fe and Co too low in energy beside many of their compounds, so one that has been made can seem unstable, most of all where that element is among its competing phases.", "r²SCAN can give a metal moments that are too large, or that the real one lacks, and can choose the wrong order."], "values": {"mean_charges_e": {"Fe": -0.65, "Ru": -3.02, "Al": 1.84}, "mean_basin_volumes_Å3": {"Fe": 14.9, "Ru": 25.5, "Al": 6.0}}, "structure": {"cell": {"a": 4.019, "c": 6.47}, "sites": [["Fe", "2a", 0, 0, 0], ["Ru", "2b", 0, 0, 0.5], ["Al", "4d", 0, 0.5, 0.25]], "relaxed_in": "r²SCAN", "starting_structure": "a calculated one from the Alexandria database"}, "ground_state": {"method": "r²SCAN", "program": "our DFT code", "energy_above_hull_meV_per_atom": 109, "magnetic_order": "antiferromagnetic"}, "notes_on_the_results": {"notes": ["The remaining notes are on the crystal's structure and ground state.", "The crystal's relaxation began in space group Fm-3m with 4 atoms in the primitive cell, and didn't keep that symmetry."]}, "run_times": {"this_property": ["Our DFT code, r²SCAN single point with Bader charges (8 atoms, 810 k-points, spin-polarised): 1.7 min on 4 vCPUs (Intel Xeon)."]}}